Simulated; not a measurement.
{"formula": "YN", "space_group": "P6_3/mmc", "property": "lattice thermal conductivity", "of": {"temperature_K": 300}, "method": {"name": "the phonons' Boltzmann equation with three-phonon, four-phonon and isotope scattering, and wave-like tunnelling between branches, on forces from r²SCAN", "program": "The DFT code, phono3py 4.13 and FourPhonon 1.3, with our own scripts for the force constants", "known_error": "In our test of r²SCAN near 300 K on 44 crystals that are bonded in three dimensions, it lay typically 13% above single crystals' measured values and 50% above polycrystals', and one in ten was off by a factor of 2."}, "notes": ["The conductivity is a mean over directions, for the perfect lattice as it is at 0 K, whether or not that survives to this temperature.", "The force constants were fitted to the forces in 84 randomly displaced supercells, with Born charges found by perturbation theory with r²SCAN.", "The strongest bonds set the cubic forces' share, which says little of a loosely held atom.", "The carriers' medians are weighted by the heat that each mode carries, and that of the free path needn't be the product of the other two. These medians follow whichever modes still carry the heat, so more scattering can raise them.", "The carriers' speed along a direction is only its part that way, and the figures that name no direction are of the mean.", "Branches are counted from the lowest at each wavevector.", "The phonons' mesh has 3,757 wavevectors, and a listed mode's share of the heat is that of all its equivalent wavevectors together. The modes nearest Γ also stand for the longer waves that the mesh misses, so their shares, and those of the lowest frequencies, depend on the mesh.", "The grains' walls are taken to scatter every phonon. The values by axis within one grain include tunnelling.", "Wavevectors q are in the reciprocal axes of the conventional cell.", "The remaining notes are on the crystal's structure and ground state.", "The gap in r²SCAN is typically 20 to 30% too narrow, by our tests."], "values": {"conductivity_W_per_m_K": 46, "conductivity_by_axis_W_per_m_K": {"a": 34, "b": 34, "c": 69}, "isotopically_pure_conductivity_W_per_m_K": 46, "conductivity_in_100_nm_grains_W_per_m_K": 21, "conductivity_by_axis_within_one_100_nm_grain_W_per_m_K": {"a": 14, "b": 14, "c": 34}, "frequency_below_which_heat_is_carried_in_100_nm_grains_cm-1": {"50%": 123, "90%": 229}, "percent_of_heat_by_the_lowest_three_branches_in_100_nm_grains": 75, "lattice_thermal_diffusivity_mm2_per_s": 23, "isochoric_heat_capacity_MJ_per_m3_K": 1.97, "heat_carriers": {"median_free_path_nm": 130, "median_speed_km_per_s": 3.8, "median_lifetime_ps": 30, "percent_of_heat_capacity_that_carries_half_the_heat": 3.1}, "heat_carriers_along_the_best_direction": {"median_speed_km_per_s": 3.4, "median_lifetime_ps": 29, "percent_of_heat_capacity_that_carries_half_the_heat": 2.4}, "heat_carriers_along_the_worst_direction": {"median_speed_km_per_s": 2.8, "median_lifetime_ps": 33, "percent_of_heat_capacity_that_carries_half_the_heat": 1.1}, "frequency_below_which_heat_is_carried_cm-1": {"50%": 93, "90%": 189}, "percent_of_heat_by_frequency_cm-1": {"0 to 50": 20, "50 to 75": 18, "75 to 100": 20, "100 to 125": 14, "125 to 150": 10, "150 to 175": 6, "175 to 200": 5, "200 to 225": 3, "225 to 250": 1, "over 250": 4}, "percent_of_heat_by_branch": {"1": 38, "2": 23, "3": 25, "4": 6, "5": 3, "6": 1, "7 to 12": 3}, "modes_that_carry_the_most_heat": [{"branch": 3, "at": "q = (1/17, 0, 0)", "equivalent_wavevectors": 6, "frequency_cm-1": 34, "speed_km_per_s": 6.0, "lifetime_ps": 360, "percent_of_heat": 5.0}, {"branch": 2, "at": "q = (1/17, 0, 0)", "equivalent_wavevectors": 6, "frequency_cm-1": 26, "speed_km_per_s": 4.5, "lifetime_ps": 400, "percent_of_heat": 3.1}, {"branch": 1, "at": "q = (1/17, 0, 1/13)", "equivalent_wavevectors": 12, "frequency_cm-1": 27, "speed_km_per_s": 4.2, "lifetime_ps": 210, "percent_of_heat": 2.4}, {"branch": 3, "at": "q = (1/17, 0, 1/13)", "equivalent_wavevectors": 12, "frequency_cm-1": 55, "speed_km_per_s": 7.1, "lifetime_ps": 65, "percent_of_heat": 2.2}, {"branch": 3, "at": "q = (1/17, 1/17, 1/13)", "equivalent_wavevectors": 12, "frequency_cm-1": 74, "speed_km_per_s": 6.7, "lifetime_ps": 61, "percent_of_heat": 1.5}, {"branch": 3, "at": "q = (2/17, 0, 1/13)", "equivalent_wavevectors": 12, "frequency_cm-1": 82, "speed_km_per_s": 6.7, "lifetime_ps": 54, "percent_of_heat": 1.2}, {"branch": 3, "at": "q = (2/17, 1/17, 1/13)", "equivalent_wavevectors": 24, "frequency_cm-1": 100, "speed_km_per_s": 6.3, "lifetime_ps": 30, "percent_of_heat": 1.2}, {"branch": 1, "at": "q = (2/17, 1/17, 1/13)", "equivalent_wavevectors": 24, "frequency_cm-1": 42, "speed_km_per_s": 3.5, "lifetime_ps": 71, "percent_of_heat": 0.9}], "heat_capacity_weighted_anharmonic_linewidth_percent_of_frequency": 1.4, "cubic_forces_at_classical_thermal_displacements_percent_of_harmonic": 13, "four_phonon_percent_of_heat_carrying_phonons_scattering": 4, "tunnelling_percent_of_conductivity": 0}, "structure": {"cell": {"a": 4.019, "c": 4.904}, "sites": [["Y", "2c", "1/3", "2/3", 0.25], ["N", "2d", "1/3", "2/3", 0.75]], "relaxed_in": "r²SCAN", "starting_structure": "a calculated one from the Materials Project"}, "ground_state": {"method": "r²SCAN", "program": "dft", "energy_above_hull_meV_per_atom": 105, "magnetic_order": "none"}, "notes_on_the_results": {"notes": ["The conductivity would be 5% higher without four-phonon scattering, and 8% lower in the relaxation-time approximation.", "Our own correction for the longest sound waves, which phono3py's mesh samples poorly, gives 7% of the conductivity.", "By the fitted force constants, the lowest optical mode at Γ is 171 cm⁻¹, moving the atoms mostly along c, with 86% of its kinetic energy on N and 14% on Y; and the lowest mode of the waves that double the cell, at M, is 72 cm⁻¹, moving the atoms mostly perpendicular to c, with 85% of its kinetic energy on Y and 15% on N. A mode can be low because its atoms are heavy, so these shares needn't show which atom is held most loosely.", "A separate calculation of its harmonic spectrum, by frozen waves, found no imaginary mode at its own wavevectors.", "The remaining notes are on the crystal's structure and ground state.", "The crystal lies 105 meV per atom above another structure of this formula, a measured one (COD 1538753) in space group Fm-3m."]}, "run_times": {"this_property": ["Drawing of randomly displaced supercells: 1 s on 4 vCPUs (AMD EPYC).", "r²SCAN single point, 82 runs: from 7 s (16 atoms, 18 k-points) to 20 s (32 atoms, 12 k-points) on 4 vCPUs (AMD EPYC), summing to 18 min.", "r²SCAN single point, 6 runs (32 atoms): from 8 s (18 k-points) to 17 s (36 k-points) on 16 vCPUs (AMD EPYC), summing to 75 s.", "r²SCAN DFPT permittivity and Born charges with their ground state (4 atoms, 448 k-points, further k-points of its own for the field's response): 15 s on 4 vCPUs (AMD EPYC).", "phono3py and FourPhonon, phonon Boltzmann transport with three-phonon scattering and randomly sampled four-phonon processes, after a fit of force constants to given forces (4 atoms, 3,757 three-phonon q-points): 2.8 min on 16 vCPUs (AMD EPYC).", "Together these used 2.3 vCPU-hours."]}}